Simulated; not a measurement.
{"defect": "a vacancy of O", "passivant": "S", "place": "3.2 Å into the amorphous InGaZnO₄ from interface 1, amorphous InGaZnO₄ under amorphous SiO₂", "stack": "amorphous SiO₂ on amorphous InGaZnO₄ (model 2)", "series": ["the passivants of one O vacancy (at O131, a vacancy of O) in a stack of amorphous SiO₂ on amorphous InGaZnO₄ (model 2), by the passivant", "S at the O vacancy of amorphous InGaZnO₄ in a stack of amorphous SiO₂ on amorphous InGaZnO₄ (model 2), by its depth at interface 1, amorphous InGaZnO₄ under amorphous SiO₂"], "model": "The clean cell has 245 atoms and is 11.0 × 11.0 Å in the plane. It repeats 14 Å of amorphous InGaZnO₄ and 13 Å of amorphous SiO₂, with no vacuum. The periodic stack has 14 Å of amorphous InGaZnO₄ and 13 Å of amorphous SiO₂, with two abrupt interfaces and no hydrogen. Both glasses were melted and quenched together, with walls to keep their cations from mixing, on the learned potential NEP89, and then annealed on the learned potential PET-MAD, while a restraint kept the layers from polarising along the normal. This one was chosen from 8 that r²SCAN relaxed, by their energies, gaps, built-in fields and odd coordinations. r²SCAN aged it by keeping whichever of 280 local disturbances lowered it, and relaxed its atoms and its period at a fixed area. It is one model of many possible local structures.", "method": "Plane-wave PAW DFT in our DFT code, with waves that fade out about a cutoff of 510 eV and end at 561, the one k-point (¼, ¼, ¼) and 0.01 eV of Gaussian smearing. The meta-GGA r²SCAN and the screened hybrid HSE06 each relaxed all the atoms, at a fixed lattice. The learned potential PET-MAD, which knows no charge, relaxed 70 starts of the bare defect and 52 with the passivant, and proposed their forms. Rough neutral single points, and then the relaxed states' orbitals, suggested which charges could be stable with the Fermi level between about -0.3 and 2.9 eV on HSE06's scale below. No charge past ±4 was tried, nor past ±2 in a cell that differs from the clean one only by an O atom or an added H. This case is an exception, as its search went on to +6. r²SCAN relaxed the likeliest forms, and any that were built by rule, with the charge +2, +1 or 0 when bare and +6, +2, +1 or 0 with the passivant. In each charge that the bare defect or the passivated one held, it also relaxed any new form among the lowest two that another learned potential found from those forms and 32 or more distortions. For the bare and the passivated defect that search had two rounds, whose starts and forms are counted together, repeats included. The second had more and other distortions, and handed up to twice as many forms to r²SCAN. There were also starts with the guest bonded to nearby O atoms, as nitrite, sulfite or selenite, and with any H of its own as a proton beside it. In the end, in the model of the images, one Gaussian and its dipole were replaced, unless that gave a lower energy, by three Gaussian charges of either sign, at the defect's centre and 4 Å above and below it, which add up to its own and are fitted to the far atoms' potential. The forms were then ranked again. HSE06 relaxed the lowest of them, and further starts. Each charge's lowest state was then solved again with a free spin and a search for lower electronic states. A charge counts only if it stays at the defect, and its periodic images are removed by this study's own solution of Komsa and Pasquarello's model for layered dielectrics. The single points are only of the charges that HSE06 holds. So small a cell can't show a shallow level. A layer's band edges are calculated apart, in the same functional on a k-mesh, and lined up by the potential at its inner atoms. They are the bulk material's, and lack a thin layer's confinement, though a monolayer's are those of the lone sheet. A crystal's have r²SCAN's shift from spin–orbit coupling, which nothing else has, and a glass's lie in the tails of its bands. No energy has vibrations or temperature.", "known_errors": "Against 10 measured activation energies of H₂'s reaction with dangling bonds and of the H's loss, with zero-point terms, HSE06 was 0.35 eV off on average (16% of their size). That missed our marks, but beat predicting no change between like cases. The others' mean misses were: HISS 0.36 eV (17%), r²SCAN 0.39 eV (18%). At the Si and Ge of a channel, its barriers counted from H₂ in the gas were on average 0.33 eV too low (21%), and its energies to free an H atom 0.48 eV too high (18%). Some of the measured barriers count from H₂ dissolved in the oxide, which could move that first error by 0.1 eV (6%) either way. Those are all in Si, SiGe, SiC or SiO₂, and no other material's, passivant's or step's energy was checked. r²SCAN's anharmonic X–H stretches were on average 2.6% from 12 measured ones, some of them on free surfaces. That failed our check, as it did no better between like cases than predicting no change. Against 10 measured levels of dangling bonds at Si and SiC under SiO₂, HSE06 was 0.58 eV off on average (28% of the gap). That failed our check, as it did no better between like cases than predicting no change. On Si its +1/0 levels were on average 0.31 eV too low (28%), and its 0/−1 levels 0.13 eV too high (12%). On SiC those of a C adatom over a second-layer C, which may not be the measured centre, were 2.01 eV too high (62%). Against 46 measured levels of main-group defects in bulk crystals, placed in the middle of such stacks' channels, HSE06 gave a value for 43, and was 0.13 eV off on average (7% of the gap). That missed our marks, but beat predicting no change between like cases. Against 24 measured levels of transition metals placed likewise, HSE06 was 0.18 eV off on average (13% of the gap). That passed our check. Against 9 measured levels in insulators, which are less surely assigned, HSE06 gave a value for 7, and was 0.54 eV off on average (8% of the insulator's calculated gap), mostly too low. That missed our marks, but beat predicting no change between like cases. Against 36 measured valence offsets at insulators, HSE06 was 0.73 eV off on average (36% of their size), mostly too low. That missed our marks, but beat predicting no change between like cases. HSE06's isotropic hyperfine couplings were a median of 22% from 9 measured ones. That missed our marks, but beat predicting no change between like cases. This stack's HSE06 barrier for holes from amorphous InGaZnO₄ into amorphous SiO₂, as a mean over its interfaces, is 0.48 eV (30%) under one laboratory's measurement. A 4×4 k-mesh moved r²SCAN's formation energies of seven defects by up to 0.03 eV (about 1%) in a stack on Si that is 12 Å wide, and a Si vacancy's by 0.18 eV (about 5%) in one of 11 Å. The search for forms had one round unless the method says two, and it can miss a lower one, above all in a glass. After one round, a harder search put some charge over 0.1 eV lower in r²SCAN in 18 of 70 random defects, by 0.55 eV on average (19% of those formation energies) and up to 1.3. After two, a third round did so in 8 of 50 others, by 0.47 eV on average (23% of those formation energies) and up to 1.0. A state with fewer than two unpaired electrons had our DFT code's light search for lower electronic states, and its standard one lowered none of 180 such states. In 139 defects, VASP's r²SCAN levels on the same structures differed by 0.02 eV on average (0.8% of the first layer's HSE06 gap). In 73 cases drawn at random, a wider search from another seed found a passivated form over 0.1 eV lower in r²SCAN for 21, by up to 3.44 eV (74% of its binding energy). In 69 cases, VASP's r²SCAN binding energy on the same structures differed by 0.03 eV on average (0.5%).", "notes": ["In HSE06's charge +6 the passivated vacancy has moved or spread, by the test that the bare one has. Such a charge's energies and levels include that rearrangement.", "Bare: In r²SCAN charge +2 lies 1.48 eV lower, by its relaxation alone, once the defect has moved to a site nearby, which isn't counted here.", "Bare: In charge +2 and 0 the atoms ended in different forms in HSE06 and r²SCAN, so part of their difference is one of structure.", "Bare: No vacancy was annealed. An ionic glass can close up around an ionised one, so charge +2 may reach lower forms, which would raise its levels. In two bulk cells of amorphous IGZO, anneals gained 0.5 to 0.9 eV, though much of that may have been the glass's own ageing.", "Bare: A level within about 1 eV of an edge of amorphous InGaZnO₄ may be that of a carrier which the glass traps by itself, beside the defect.", "With the passivant: In HSE06 these atoms have left their sites in the clean stack, by up to 2.1 Å: in charge +6, Ga6 and O113. The energies and levels of such a charge include that rearrangement.", "With the passivant: In HSE06's charge +6 the stack has rebonded well beyond the defect, and an atom over 5 Å away has moved by over 1 Å. Its energy and levels include that rearrangement.", "With the passivant: In HSE06 the far atoms' potential fits the model of charge +6 poorly, so its correction is less sure.", "Bare: In HSE06's charge +2, +1 and 0 the atoms that have moved or rebonded reach nearly or right across the cell, so that form may need its own periodic images. "], "conventions": "Edges, levels and orbitals count from each functional's own valence edge of amorphous InGaZnO₄, where that layer comes nearest to the bare defect. A built-in field makes that edge vary with depth, which moves any energy that changes the charge. A binding energy is what it takes to remove the passivant, and a reaction energy is negative where passivation gives energy off. A solid element has its r²SCAN structure, a dense k-mesh, and no spin unless it's Cr, Mn, Fe, Co or Ni. An energy at an edge or at mid-gap has the Fermi level there in amorphous InGaZnO₄, and each defect in its lowest held charge. Atoms keep their numbers in the clean stack, added ones follow those, and z runs across the layers. Each near atom is at its periodic image nearest the defect, so a bond may cross the cell's edge. An IAO charge is an atom's charge in our DFT code's intrinsic atomic orbitals.", "band_edges_eV": {"HSE06": {"amorphous InGaZnO₄": {"valence": 0.0, "conduction": 2.62}, "amorphous SiO₂": {"valence": -1.46, "conduction": 6.01}}, "HISS": {"amorphous InGaZnO₄": {"valence": 0.0, "conduction": 3.55}, "amorphous SiO₂": {"valence": -1.62, "conduction": 6.92}}, "TASK": {"amorphous InGaZnO₄": {"valence": 0.0, "conduction": 2.47}, "amorphous SiO₂": {"valence": -1.69, "conduction": 6.8}}, "r²SCAN": {"amorphous InGaZnO₄": {"valence": 0.0, "conduction": 1.51}, "amorphous SiO₂": {"valence": -1.45, "conduction": 4.92}}}, "binding_energy_eV": {"against a free S atom": {"with both in charge 0": {"HSE06": 4.83, "HISS": 4.98, "r²SCAN": 5.08}, "at the valence edge": {"HSE06": 8.48, "HISS": 10.45, "r²SCAN": 4.84}, "at mid-gap": {"HSE06": 3.23, "HISS": 3.34, "r²SCAN": 3.99}, "at the conduction edge": {"HSE06": 4.83, "HISS": 4.98, "r²SCAN": 5.08}}}, "reaction_energy_at_mid-gap_eV": {"exchanging atoms with orthorhombic S₈": {"HSE06": -0.39, "HISS": -0.65, "r²SCAN": -1.04}, "from H₂S, giving off H₂": {"HSE06": 0.04, "HISS": -0.15, "r²SCAN": -0.76}}, "effect on the gap of amorphous InGaZnO₄": {"bare, it has a deep level in the gap; with the passivant, it has a deep level in the gap, though the search didn't reach charge +8, which may be lower": ["HSE06", "HISS", "TASK", "r²SCAN"]}, "lowest_held_charges_as_the_Fermi_level_rises_through_that_gap": {"bare": {"HSE06": ["+2", "0"], "HISS": ["+2", "0"], "TASK": ["+2", "0"], "r²SCAN": ["+2", "0"]}, "passivated": {"HSE06": ["+6", "0"], "HISS": ["+6", "0"], "TASK": ["+6", "0"], "r²SCAN": ["+6", "0"]}}, "charge_transition_levels_eV": {"bare": {"+2/+1, which are never the lowest together in HSE06": {"HSE06": 2.28, "HISS": 2.64, "TASK": 1.65, "r²SCAN": 1.53}, "+2/0": {"HSE06": 2.11, "HISS": 2.62, "TASK": 1.41, "r²SCAN": 1.3}, "+1/0, which are never the lowest together in HSE06": {"HSE06": 1.94, "HISS": 2.6, "TASK": 1.18, "r²SCAN": 1.07}}, "passivated": {"+6/0": {"HSE06": 1.31, "HISS": 1.79, "TASK": 0.4, "r²SCAN": 0.39}}}, "agreement_of_the_functionals": {"spread_of_the_binding_energy_at_mid-gap": "0.76 eV, or 24% of HSE06's binding energy", "all_give_the_reaction_with_the_elements_one_sign": true}, "bare_at_mid-gap_in_HSE06": [{"charge": "+2", "net_spin_moment_mu_B": 0, "atoms": [{"atom": "Ga20", "bonds_angstrom": {"O221": 1.774, "O111": 1.806, "O75": 1.856, "O212": 1.924}, "bond_angles_degrees": [95.3, 96.9, 104.0, 112.0, 113.4, 129.6], "iao_charge": 1.04, "iao_charge_in_the_clean_stack": 1.05}, {"atom": "Ga6", "bonds_angstrom": {"O126": 1.769, "O120": 1.828, "O113": 1.874, "O106": 2.031}, "bond_angles_degrees": [87.1, 96.0, 105.2, 106.9, 120.4, 142.6], "iao_charge": 1.09, "iao_charge_in_the_clean_stack": 1.08}, {"atom": "Zn56", "bonds_angstrom": {"O76": 1.874, "O233": 1.942, "O86": 1.993}, "bond_angles_degrees": [107.2, 125.6, 126.9], "iao_charge": 1.51, "iao_charge_in_the_clean_stack": 1.52}, {"atom": "Ga8", "bonds_angstrom": {"O70": 1.839, "O69": 1.851, "O85": 1.868, "O188": 1.891}, "bond_angles_degrees": [90.3, 93.3, 102.3, 109.9, 126.3, 136.8], "iao_charge": 1.03, "iao_charge_in_the_clean_stack": 1.0}, {"atom": "O238", "bonds_angstrom": {"Zn60": 1.91, "Zn57": 1.944, "In27": 2.026}, "bond_angles_degrees": [96.3, 117.1, 134.4], "iao_charge": -1.14, "iao_charge_in_the_clean_stack": -1.06}, {"atom": "Ga11", "bonds_angstrom": {"O77": 1.789, "O191": 1.873, "O119": 1.885, "O110": 1.93}, "bond_angles_degrees": [95.0, 96.8, 102.7, 113.3, 122.6, 122.9], "iao_charge": 1.09, "iao_charge_in_the_clean_stack": 1.08}, {"atom": "O212", "bonds_angstrom": {"Ga20": 1.924, "Zn52": 1.925, "In23": 2.144}, "bond_angles_degrees": [88.6, 91.5, 121.8], "iao_charge": -0.95, "iao_charge_in_the_clean_stack": -0.96}, {"atom": "Ga15", "bonds_angstrom": {"O230": 1.778, "O89": 1.823, "O202": 1.877, "O119": 1.928}, "bond_angles_degrees": [91.5, 103.0, 107.3, 109.2, 113.6, 128.8], "iao_charge": 1.1, "iao_charge_in_the_clean_stack": 1.09}], "distances_across_the_defect_angstrom": {"Ga20–Zn56": 3.96, "Ga6–Zn56": 4.29, "Ga20–Ga6": 4.47}, "new_bonds_angstrom": {"Ga6–O106": 2.03, "Ga20–O212": 1.92, "In29–O75": 2.25, "In32–O222": 2.22, "In32–O224": 2.43, "In36–O192": 2.26, "Zn53–O92": 2.23, "Zn53–O139": 2.26, "Zn59–O111": 2.19}, "broken_bonds_angstrom": {"Ga8–O238": 2.99, "Ga11–O212": 3.19, "Ga15–O191": 2.59, "In29–O224": 3.28, "In32–O234": 2.69, "In34–O192": 3.59, "In36–O87": 2.99, "Zn45–O63": 2.61, "Zn53–O73": 3.24}, "largest_move_of_a_host_atom_angstrom": {"within 5 Å": 1.1, "beyond": 0.97}, "included_correction_for_periodic_images_eV": 0.35}], "passivated_in_HSE06": [{"charge": "+6", "net_spin_moment_mu_B": 0, "atoms": [{"atom": "S246", "bonds_angstrom": {"O113": 1.464, "O89": 1.485, "O126": 1.516, "Ga20": 2.299}, "bond_angles_degrees": [99.7, 105.0, 105.7, 111.4, 113.6, 120.0], "iao_charge": 1.93}, {"atom": "Ga6", "bonds_angstrom": {"O120": 1.737, "O224": 1.872, "O106": 1.873, "O126": 1.922}, "bond_angles_degrees": [93.4, 94.7, 102.7, 116.8, 124.7, 126.7], "iao_charge": 1.11, "iao_charge_in_the_clean_stack": 1.08}, {"atom": "O113", "bonds_angstrom": {"S246": 1.464, "Zn56": 2.061}, "bond_angles_degrees": [124.8], "iao_charge": -0.92, "iao_charge_in_the_clean_stack": -0.85}, {"atom": "Ga7", "bonds_angstrom": {"O208": 1.805, "O71": 1.822, "O63": 1.869, "O228": 1.929}, "bond_angles_degrees": [84.2, 107.8, 109.9, 111.7, 111.8, 126.9], "iao_charge": 1.06, "iao_charge_in_the_clean_stack": 1.05}, {"atom": "O111", "bonds_angstrom": {"Ga20": 1.799, "Zn48": 2.069, "In30": 2.192}, "bond_angles_degrees": [96.0, 108.4, 154.6], "iao_charge": -0.94, "iao_charge_in_the_clean_stack": -0.9}, {"atom": "Ga13", "bonds_angstrom": {"O63": 1.88, "O115": 1.892, "O66": 1.952, "O219": 2.028, "O228": 2.174}, "iao_charge": 1.05, "iao_charge_in_the_clean_stack": 1.03}, {"atom": "O89", "bonds_angstrom": {"S246": 1.485, "Zn48": 2.254}, "bond_angles_degrees": [95.8], "iao_charge": -0.9, "iao_charge_in_the_clean_stack": -0.94}, {"atom": "Ga15", "bonds_angstrom": {"O230": 1.798, "O119": 1.871, "O191": 1.919, "O202": 1.938}, "bond_angles_degrees": [83.9, 90.8, 103.7, 111.2, 117.9, 142.7], "iao_charge": 1.11, "iao_charge_in_the_clean_stack": 1.09}], "new_bonds_angstrom": {"Ga6–O106": 1.87, "Ga6–O224": 1.87, "Ga7–O228": 1.93, "Ga13–O219": 2.03, "Ga13–O228": 2.17, "Ga17–O222": 2.02, "Ga20–S246": 2.3, "In26–O236": 2.18, "In28–O183": 2.23, "In29–O98": 2.28, "In30–O111": 2.19, "In32–O96": 2.12, "In34–O184": 2.4, "Zn46–O88": 2.09, "Zn48–O63": 1.93, "Zn56–O113": 2.06, "Zn60–O66": 2.05, "O89–S246": 1.48, "O113–S246": 1.46, "O126–S246": 1.52}, "broken_bonds_angstrom": {"Ga6–O113": 3.41, "Ga7–O111": 3.41, "Ga13–O89": 3.87, "Ga15–O89": 2.51, "Ga17–O113": 3.57, "In23–O183": 3.38, "In25–O110": 2.8, "In28–O113": 3.79, "In29–O224": 2.75, "In32–O126": 3.53, "In34–O82": 3.32, "In36–O120": 3.14, "In38–O96": 2.73, "Zn42–O236": 3.09, "Zn45–O63": 3.31, "Zn46–O228": 3.22, "Zn48–O126": 2.69, "Zn54–O228": 3.5, "Zn58–O113": 3.45, "Zn60–O96": 2.54}, "largest_move_of_a_host_atom_angstrom": {"within 5 Å": 2.08, "beyond": 1.18}, "included_correction_for_periodic_images_eV": 2.57, "near_atoms_angstrom": {"O113": [0.66, 0.46, 0.64], "S246": [1.18, -0.67, -0.14], "Zn56": [-1.32, 0.77, 1.09], "O89": [1.41, -0.29, -1.56], "O86": [-2.27, 0.06, -0.59], "Zn59": [-1.06, 0.39, -2.27], "Ga20": [-0.01, -2.63, -0.24], "O126": [2.51, -1.19, 0.37], "O77": [-1.59, 2.53, -0.49], "O119": [0.18, 1.82, -2.72], "O76": [-1.29, 2.27, 2.22], "O75": [-1.71, -2.9, -0.69], "O221": [0.05, -3.11, 1.53], "Ga15": [1.96, 2.08, -2.19], "O120": [2.3, -0.17, 2.82], "O71": [-1.29, -1.33, -3.18], "O202": [3.2, 1.74, -0.74], "O111": [1.29, -3.54, -1.08], "Zn48": [2.46, -2.2, -2.13], "O191": [1.44, 3.59, -1.13], "Ga6": [3.64, -0.7, 1.84], "O63": [1.61, -2.02, -3.86], "Ga7": [-0.19, -2.54, -3.98], "O106": [4.92, 0.39, 1.03], "O230": [3.02, 2.37, -3.61], "Ga13": [1.78, -0.91, -5.36], "O208": [-0.84, -4.22, -3.89], "O115": [0.61, 0.53, -5.75], "O224": [4.89, -1.83, 2.65], "In30": [2.57, -5.29, -1.45], "O228": [0.02, -2.09, -5.85], "O66": [3.68, -0.59, -5.08], "O219": [2.36, -0.99, -7.3]}}, {"charge": "0", "net_spin_moment_mu_B": 0, "atoms": [{"atom": "S246", "bonds_angstrom": {"Ga20": 2.253, "Ga6": 2.288, "Zn59": 2.351, "Zn56": 2.416}, "bond_angles_degrees": [88.8, 93.1, 100.3, 114.8, 120.2, 123.7], "iao_charge": -0.56}, {"atom": "Zn59", "bonds_angstrom": {"O71": 1.896, "O119": 1.955, "O89": 2.133, "S246": 2.351}, "bond_angles_degrees": [79.0, 95.3, 99.4, 102.6, 125.5, 131.7], "iao_charge": 1.5, "iao_charge_in_the_clean_stack": 1.53}, {"atom": "O86", "bonds_angstrom": {"Ga5": 1.868, "Ga12": 1.927, "Zn56": 1.997}, "bond_angles_degrees": [105.4, 124.9, 129.7], "iao_charge": -0.94, "iao_charge_in_the_clean_stack": -0.96}, {"atom": "O109", "bonds_angstrom": {"Ga3": 1.872, "In25": 2.18, "In38": 2.193}, "bond_angles_degrees": [94.0, 121.1, 129.7], "iao_charge": -0.85, "iao_charge_in_the_clean_stack": -0.9}], "new_bonds_angstrom": {"Ga6–S246": 2.29, "Ga20–S246": 2.25, "Zn56–S246": 2.42, "Zn59–O89": 2.13, "Zn59–S246": 2.35}, "broken_bonds_angstrom": {"Zn59–O86": 3.4, "Zn59–O109": 2.68}, "largest_move_of_a_host_atom_angstrom": {"within 5 Å": 0.78, "beyond": 0.18}, "included_correction_for_periodic_images_eV": 0.0}], "higher_forms_with_the_passivant": {"charge +6": {"r²SCAN": [{"eV_higher": 1.07, "net_spin_moment_mu_B": 0, "new_bonds_angstrom": {"Ga6–O106": 1.96, "Ga6–O224": 1.97, "Ga7–O228": 1.91, "Ga13–O219": 2.02, "Ga13–O228": 2.19, "Ga20–O212": 1.89, "In26–O236": 2.17, "In29–O98": 2.3, "In32–O96": 2.17, "Zn46–O88": 2.08, "Zn48–O63": 1.9, "Zn60–O66": 2.12, "O89–S246": 1.49, "O111–S246": 1.62, "O126–S246": 1.54}, "broken_bonds_angstrom": {"Ga7–O111": 3.21, "Ga11–O212": 3.03, "Ga13–O89": 4.92, "Ga17–O191": 2.86, "In29–O224": 3.34, "In32–O126": 3.35, "In34–O82": 2.76, "In38–O96": 2.84, "Zn42–O236": 3.11, "Zn45–O63": 3.42, "Zn46–O228": 3.23, "Zn48–O89": 3.25, "Zn48–O126": 2.58, "Zn54–O228": 3.49, "Zn58–O113": 2.8}}]}, "charge 0": {"HSE06": [{"eV_higher": 0.07, "net_spin_moment_mu_B": 0, "new_bonds_angstrom": {"Ga6–S246": 2.27, "Ga20–S246": 2.23, "In29–O98": 2.42, "Zn56–S246": 2.36, "Zn59–O77": 2.08, "Zn59–S246": 2.47}, "broken_bonds_angstrom": {"In24–O77": 3.29, "Zn59–O86": 3.0}}], "r²SCAN": [{"eV_higher": 0.07, "net_spin_moment_mu_B": 0, "new_bonds_angstrom": {"Ga6–S246": 2.27, "Ga20–S246": 2.23, "In29–O98": 2.41, "Zn56–S246": 2.35, "Zn59–O77": 2.09, "Zn59–S246": 2.45}, "broken_bonds_angstrom": {"In24–O77": 3.28, "Zn59–O86": 3.01}}]}}, "charges_tried_and_not_held_with_the_passivant": {"r²SCAN": {"+2": "a hole lay in the stack's own filled states, wholly or in part", "+1": "a hole lay in the stack's own filled states, wholly or in part"}}, "run_times": ["r²SCAN relaxation in our DFT code, 48 runs (244 to 245 atoms): 64 to 1,468 s each on 16 vCPUs (AMD EPYC, AMD EPYC 9755, Intel Xeon, Intel Xeon 6975P-C).", "search of the defect's forms with the learned potential PET-MAD, 4 runs (244 to 245 atoms): 253 to 547 s each on 16 vCPUs (AMD EPYC).", "r²SCAN single point with a search for lower states in our DFT code, 5 runs (244 to 245 atoms): 119 to 278 s each on 16 vCPUs (AMD EPYC, Intel Xeon 6975P-C).", "r²SCAN rough single points on the proposed forms in our DFT code, 9 runs (244 to 245 atoms): 41 to 166 s each on 16 vCPUs (AMD EPYC, Intel Xeon 6975P-C).", "relaxations with a learned potential, and not DFT, 8 runs (244 to 245 atoms): 8 to 14 s each on one shared H100.", "HSE06 relaxation in our DFT code, 3 runs (245 atoms): 418 to 573 s each on 16 vCPUs (AMD EPYC, Intel Xeon).", "HSE06 single point with a search for lower states in our DFT code, 4 runs (244 to 245 atoms): 36 to 56 s each on one H200.", "HSE06 relaxation in our DFT code, 4 runs (244 atoms): 18 to 40 s each on one H200.", "HSE06 single point with a search for lower states in our DFT code (245 atoms): 1,347 s on 32 vCPUs (Intel Xeon).", "r²SCAN relaxation in our DFT code, 5 runs (245 atoms): 18 to 29 s each on one H100.", "r²SCAN single point with a search for lower states in our DFT code (245 atoms): 13 s on one H100.", "HSE06 relaxation in our DFT code (245 atoms): 21 s on one H100.", "HSE06 single point with a search for lower states in our DFT code (245 atoms): 38 s on one H100.", "HISS single point with a search for lower states in our DFT code, 4 runs (244 to 245 atoms): 60 to 74 s each on one H200.", "TASK single point with a search for lower states in our DFT code, 4 runs (244 to 245 atoms): 170 to 656 s each on 16 vCPUs (AMD EPYC, Intel Xeon).", "HISS single point with a search for lower states in our DFT code, 2 runs (245 atoms): 53 to 63 s each on one H100.", "TASK single point with a search for lower states in our DFT code, 2 runs (245 atoms): 13 to 14 s each on one H100."]}